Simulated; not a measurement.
{"formula": "HfMnSb2", "space_group": "P-3m1", "property": "optical response and colour of a metal", "method": {"name": "r²SCAN", "program": "dft", "known_error": "In our tests on 21 metals, its reflectance near 633 nm missed the measured one by 4 percentage points in the median, but by 19 to 28 in copper, TiN and AuAl₂, and in an earlier test by 38 in VN."}, "notes": ["The spectrum is that of independent particles, without local fields or spin–orbit coupling. The free electrons' damping isn't calculated, but taken as 0.1 eV. The transitions between bands are smeared by 0.1 eV, and their lifetimes, which would smooth peaks and dips, are left out.", "A reflectance is a flat surface's at normal incidence, and the colour is that of its mirror reflection in daylight. They and ε are means over polarisations. The film is free-standing and has that mean ε, and the sunlight is AM1.5G. The sphere is far smaller than the wavelength, and a value for a range is a mean over photon energy.", "These are the figures of the magnetic order that is given, and can change much with that order. The plasma energy and colour can be far off if the moments are false.", "The lowest plasmon is taken as the first energy at which ε₁ rises through zero with an ε₂ under 2, or under 5 if that zero is sharp. The strongest peak of energy loss can lie far higher. Over 8 eV ε₁ often grazes zero, so the plasmon can be many eV wide, and another zero could have counted. Its energy hasn't been tested against measurement.", "The remaining notes are on the crystal's structure and ground state.", "r²SCAN can give a metal moments that are too large, or that the real one lacks, and can choose the wrong order."], "values": {"unscreened_plasma_energy_of_free_electrons_eV": 4.41, "least_unscreened_plasma_energy_over_polarisations_eV": 4.29, "polarisation_of_plasmon_and_onset": "none, as they are those of the mean ε", "lowest_plasmon_eV": 16.84, "interband_onset_eV": null, "reflectance_percent": {"450 nm": 46, "550 nm": 43, "633 nm": 45, "650 nm": 45}, "permittivity_at_633_nm": {"ε1": 4.5, "ε2": 15}, "interband_ε2": {"0.5 eV": 14, "0.75 eV": 16, "1 eV": 19, "1.25 eV": 17, "1.5 eV": 15, "2 eV": 14, "3 eV": 14, "5 eV": 10}, "colour_CIELAB": {"L*": 72, "a*": 1, "b*": -2, "C*": 3}, "sunlight_absorbed_by_an_opaque_piece_percent": 50, "daylight_through_a_10_nm_film_percent": 30, "width_of_hyperbolic_range_eV": 0.0, "absorption_of_a_small_sphere_in_water_um2_per_um3": {"400 to 700 nm": 14, "700 to 1350 nm": 7.4}, "mean_interband_ε2_from_800_to_2500_nm": 17}, "structure": {"cell": {"a": 4.076, "c": 6.514}, "sites": [["Hf", "1a", 0, 0, 0], ["Mn", "1b", 0, 0, 0.5], ["Sb", "2d", "1/3", "2/3", 0.2636]], "relaxed_in": "r²SCAN", "starting_structure": "a calculated one from the Materials Cloud three-dimensional crystals database, as copied in the data set Massive Atomic Diversity"}, "ground_state": {"method": "r²SCAN", "program": "dft", "energy_above_hull_meV_per_atom": 0, "magnetic_order": "ferromagnetic"}, "notes_on_the_results": {"notes": ["The free electrons' plasma energy is 4.41 eV (4.5 across c and 4.3 along c). The mean ε₁ first rises through zero at 1.12 eV, but with an ε₂ of 20 that is too damped to count as a plasmon. The lowest zero that is sharp, or has little loss, is the plasmon at 16.84 eV.", "Up to 8 eV, the mean ε₂ of the transitions between bands has a local peak of 19 at 1.0 eV. It is already over 1 at 0.3 eV, the lowest energy that is looked at, so no onset is given. A clear window, in which it stays under 1 just above the plasmon, is looked for only where the plasmon lies under 5 eV.", "At 633 nm, depending on the polarisation, it reflects 47% across c and 42% along c, a contrast of 5 points.", "The absorption of a small sphere of it in water has no strong, clear peak between 0.5 and 5 eV, but rises to 47 μm² per μm³ by 5 eV. The sphere's plasmon needs ε₁ near −3.5 and a small ε₂.", "From 4.55 eV to 5.06 eV, ε₁ is negative for one polarisation and positive for another, and that is the widest of several such stretches. But to count as hyperbolic it has to be larger in size than ε₂ in both, and no such range is 0.05 eV wide. Within that stretch it comes nearest at 4.93 eV, where ε is 0.93 + 10i across c and −0.93 + 11i along c."]}, "run_times": {"this_property": ["r²SCAN single point with independent-particle optics (4 atoms, 3,072 k-points, 37 empty bands, spin-polarised): 6.6 min on 16 vCPUs (AMD EPYC)."]}}